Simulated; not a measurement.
{"formula": "Sr3RhO6", "space_group": "R-3", "property": "relaxed structure and formation energy", "method": {"name": "r²SCAN", "program": "dft", "known_error": "On oxides and halides in our tests, it missed measured formation enthalpies by 0.07 eV per atom and volumes by 1% on average. Its competing phases and elements may have used one too. Put on one zero, their energies agreed within 0.13 meV per atom in nine of ten, but about one magnetic run in fifty ended in another state."}, "notes": ["A learned potential took the relaxation's first steps, and DFT finished it. No distortion of lower symmetry was looked for, except any that an order of spins or orbitals brings, so the crystal may be unstable against one.", "The hull is built from a list of measured and predicted phases of these elements, in the same method. Most of those were relaxed by a learned potential and then loosely by DFT, which in a few left the potential's cell as it was.", "In our tests the cohesive energies of 22 transition metals missed by 0.4 eV per atom on average, and a compound carries its elements' errors in proportion.", "A label such as Rh1 counts that element's sites, in the structure's order.", "The formation energy is relative to fcc Sr (ferromagnetic in r²SCAN, unlike the real metal; the moments lower that metal by about 8 meV per Sr atom), fcc Rh and O₂ molecules.", "Our list of phases has no other structure of this formula, so none was compared.", "The calculation leaves out spin–orbit coupling, which is strong on Rh, and can change or remove the moments, and with them the order and any gap.", "r²SCAN can choose the wrong magnetic order, or give one to a crystal that really has none."], "caution": "Some of these results are doubtful; see the notes after them.", "structure": {"cell": {"a": 9.824, "c": 11.347}, "sites": [["Sr", "18f", 0.0419, 0.2702, 0.2023], ["Rh", "3a", 0, 0, 0], ["Rh", "3b", 0, 0, 0.5], ["O", "18f", 0.0252, 0.1766, 0.4055], ["O", "18f", 0.0267, 0.173, 0.9017]], "relaxed_in": "r²SCAN", "before_relaxation": {"source": "a calculated one from the Alexandria database", "space_group": "R-3", "cell": {"a": 9.931, "c": 11.487}, "sites": [["Sr", "18f", 0.0421, 0.2694, 0.2021], ["Rh", "3a", 0, 0, 0], ["Rh", "3b", 0, 0, 0.5], ["O", "18f", 0.0265, 0.1789, 0.4053], ["O", "18f", 0.0269, 0.1743, 0.9007]]}}, "values": {"formation_energy_eV_per_atom": -2.136, "energy_above_hull_meV_per_atom": 45, "cohesive_energy_eV_per_atom": 4.92, "band_gap_eV": 0.7, "gap_is_direct": false, "least_direct_gap_eV": 0.85, "density_g_per_cm3": 4.85, "volume_Å3_per_atom": 15.81, "magnetic_order": "ferrimagnetic", "kind_of_order_is_decided_in_this_method": true, "net_moment_μB_per_formula_unit": 0.0, "dimensions_of_bonding": 3, "is_polar": false, "nearest_neighbours_Å": {"Rh–O": 1.94, "Sr–O": 2.46}, "neighbours": {"Sr": "6 O at 2.46 to 2.56 Å", "Rh1": "6 O at 1.94 Å [RhO₆ octahedron]", "Rh2": "6 O at 1.95 Å [RhO₆ octahedron]", "O1": "1 Rh at 1.95 Å and 3 Sr (1 at 2.46, 1 at 2.51 and 1 at 2.56 Å)", "O2": "1 Rh at 1.94 Å and 3 Sr (2 at 2.47 and 1 at 2.48 Å)"}, "shortest_distances_of_other_pairs_Å": {"Sr–Rh": 3.38, "Sr–Sr": 3.59}, "lowest_mixture_of_other_formulas": [{"formula": "Sr2RhO4", "space_group": "I4_1/acd", "share_of_atoms": 0.7, "formation_energy_eV_per_atom": -2.217, "structure_is_from": "the Materials Project"}, {"formula": "SrO2", "space_group": "C2/c", "share_of_atoms": 0.3, "formation_energy_eV_per_atom": -2.097, "structure_is_from": "OQMD"}], "energy_above_that_mixture_meV_per_atom": 45}, "notes_on_the_results": {"notes": ["Through its 6 O, Sr shares edges with 4 Sr and 2 Rh, and corners with 4 Sr (Sr–O–Sr 109 to 120°) and 2 Rh. Through its 6 O, each Rh shares edges with 6 Sr, and corners with 6 Sr.", "The SrO₂ in the mixture lies 9 meV per atom below a measured form, which is in space group I4/mmm (COD 1010114).", "The relaxed crystal is itself among the listed phases, one from Alexandria.", "The band gap runs from the top of the valence bands at the zone-boundary point k = (0.5, 0.5, 0) in the spin of the positive moments to the bottom of the conduction bands at the zone-boundary point k = (0, 1, 0.5) in the other. The least direct gap within one spin lies at the zone-boundary point k = (0, 1, 0.5). Here k is in the reciprocal axes of the conventional cell.", "Without a U, the gap in r²SCAN of a compound with moments on an open d shell can be several times too narrow."]}, "run_times": {"relaxation_and_ground_state": ["The learned potential PET-MAD, first guess at the structure, which DFT may not use (20 atoms): 13 s on 4 vCPUs (Intel Xeon).", "r²SCAN single point, 4 runs (20 atoms): from 7 s (54 k-points, light settings) to 34 s (32 k-points, spin-polarised) on 4 vCPUs, summing to 59 s.", "r²SCAN single point, 10 runs (spin-polarised): from 9 s (20 atoms, 80 k-points, light settings) to 79 s (80 atoms, 32 k-points, light settings) on 16 vCPUs, summing to 4.7 min.", "r²SCAN relaxation (20 atoms, 54 k-points, spin-polarised, 4 steps): 13 s on 16 vCPUs (AMD EPYC).", "r²SCAN single point with band energies, 2 runs (20 atoms, 128 k-points, spin-polarised): 8 s (bands at 10 k-points) and 26 s (bands at 78 k-points) on 16 vCPUs (AMD EPYC).", "Together these used 92 vCPU-minutes."]}}